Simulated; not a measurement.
{"formula": "LiTlNbF6", "space_group": "P-31c", "property": "magnetic ground state among collinear orders", "method": {"name": "r²SCAN", "program": "dft", "known_error": "On insulators without a U in our tests, it told rightly whether a magnet has a net moment or is an antiferromagnet in 124 of 135, missed measured ordered moments by 0.4 μB on average, and gave an order to 9 of 22 that really have none. Its competing phases and elements may have used any of our builds. Put on one zero, their energies agreed within 0.13 meV per atom in nine of ten, but about one magnetic run in fifty ended in another state."}, "notes": ["The moments are spins alone, and a site's is that within a sphere whose radius is about 0.4 of its atom's shortest bond. That holds only a third to three quarters of a 4d or 5d ion's spin.", "The values with spin–orbit coupling rest on a further run, with no atom moved and the spins started along c. All the others leave it out.", "This is the lowest state found from seven collinear starts."], "caution": "Some of these results are doubtful; see the notes after them.", "values": {"magnetic_order": "ferromagnetic", "kind_of_order_is_decided_in_this_method": false, "net_moment_μB_per_formula_unit": 1.0, "magnetisation_T": 0.077, "site_moments_μB": {"Nb": 0.49}, "with_spin_orbit": {"sizes_of_spin_moments_μB": {"Nb": 0.49}, "net_spin_moment_μB_per_formula_unit": 1.0}, "without_it_on_the_same_k_points": {"sizes_of_spin_moments_μB": {"Nb": 0.49}, "net_spin_moment_μB_per_formula_unit": 1.0}}, "structure": {"cell": {"a": 5.408, "c": 11.929}, "sites": [["Li", "2c", "1/3", "2/3", 0.25], ["Tl", "2b", 0, 0, 0], ["Nb", "2d", "2/3", "1/3", 0.25], ["F", "12i", 0.0044, 0.3783, 0.661]], "relaxed_in": "r²SCAN", "starting_structure": "a calculated one from the Alexandria database"}, "ground_state": {"method": "r²SCAN", "program": "dft", "energy_above_hull_meV_per_atom": 42}, "notes_on_the_results": {"notes": ["The lowest orders that were compared lie within 1 meV per magnetic atom of each other, so in this method the crystal would order only below about 10 K, if at all, unless other pairs of spins couple more strongly.", "The magnetic order is undecided, since the lowest states are too close to rank with confidence. One of them has opposed spins and no net moment, and the values are for another.", "Without a U, the gap in r²SCAN of a compound with moments on an open d shell can be several times too narrow."]}}